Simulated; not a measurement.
{"formula": "TlCrP2Se7", "space_group": "C2", "property": "effective masses", "method": {"name": "r²SCAN+rVV10 without spin–orbit coupling or phonons, as the bare bands' conductivity masses, averaged over each edge's carriers at 300 K", "program": "The DFT code and BoltzTraP2 26.3.1", "known_error": "We have no test on magnets, whose masses depend strongly on the functional."}, "notes": ["A carrier's mass is the harmonic mean over directions.", "The distance to the next band is the least at one k-point, among the states within 0.1 eV of the edge.", "Spin–orbit coupling on its heavy atoms can change the masses markedly.", "The moments are held in their order, which a real crystal may have lost at 300 K. Another order, even of nearly the same energy, can halve or double a heavy mass.", "The remaining notes are on the crystal's structure and ground state.", "Without a U, the gap in r²SCAN+rVV10 of a compound with moments on an open d shell can be several times too narrow.", "r²SCAN+rVV10 can choose the wrong magnetic order, or give one to a crystal that really has none."], "values": {"electron_mass_mₑ": 0.89, "electron_masses_by_direction_mₑ": {"at 13° from the normal to the bc plane": 0.48, "along b": 1.3, "at 13° from c": 2.0}, "electron_density_of_states_mass_mₑ": 1.1, "effective_density_of_conduction_states_at_300_K_per_cm3": 2.7e+19, "distance_to_the_next_conduction_band_of_its_spin_eV": 0.05, "hole_mass_mₑ": 2.3, "hole_masses_by_direction_mₑ": {"at 4° from [101]": 1.1, "along b": 4.2, "at 14° from [10−1]": 5.6}, "hole_density_of_states_mass_mₑ": 3.5, "effective_density_of_valence_states_at_300_K_per_cm3": 1.7e+20, "distance_to_the_next_valence_band_of_its_spin_eV": 0.02}, "structure": {"cell": {"a": 9.03, "b": 10.08, "c": 6.469, "beta": 97.59}, "sites": [["Tl", "2a", 0, 0, 0], ["Cr", "2b", 0, 0.6034, 0.5], ["P", "4c", 0.2022, 0.2559, 0.5796], ["Se", "2b", 0, 0.1178, 0.5], ["Se", "4c", 0.1463, 0.4348, 0.7409], ["Se", "4c", 0.1573, 0.6259, 0.2065], ["Se", "4c", 0.1779, 0.7741, 0.6914]], "relaxed_in": "r²SCAN+rVV10", "starting_structure": "a calculated one from the Open Quantum Materials Database"}, "ground_state": {"method": "r²SCAN+rVV10", "program": "dft", "energy_above_hull_meV_per_atom": 11, "magnetic_order": "antiferromagnetic"}, "notes_on_the_results": {"notes": ["The magnetic cell is twice as large as the crystal's primitive cell. That folds the bands, so the next band can be the same one, brought from another wavevector."]}, "run_times": {"this_property": ["r²SCAN+rVV10 single point with band energies, 6 runs (22 atoms, 72 k-points, spin-polarised): from 28 s (bands at 33 k-points) to 7.5 min (bands at 263 k-points) on 16 vCPUs, summing to 30 min.", "BoltzTraP2, band interpolation and Boltzmann transport (22 atoms, 20 bands, 693 irreducible k-points): 18 s on 4 vCPUs (Intel Xeon).", "Together these used 8.0 vCPU-hours."]}}